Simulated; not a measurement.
{"material": "amorphous SiO₂/largely crystalline HfO₂ with an oxide layer of Ba, at 3.6×10¹⁴ cations/cm²", "family": "thinner and thicker dipole layers between amorphous silica and largely crystalline hafnia", "design": {"dopant": "Ba", "codopant": null, "share": 50, "cations": 4}, "added_cations_1e14_per_cm2": {"Ba": 3.63}, "method": "Learned potentials made this structure. NEP89 quenched the two films, and PET-MAD relaxed them, and then, with every mass set to 25 u, melted the middle of the stack at 5000 K, held it at 3200 K for 4.5 ps, cooled it to 1400 K in 9 ps and then to 100 K, and relaxed it. r²SCAN at 500 eV (PAW, Γ point, dipole correction) then relaxed it for up to 12 steps, towards 0.12 eV/Å. Atoms tagged 0 stayed where the potentials put them, and those tagged 2 moved as one body. The undoped stacks' and crystalline oxides' values were calculated beforehand in the DFT code, with the same PAW files. A threshold shift is the vacuum step of a blank, which is the same stack with a layer of HfO₂, less this stack's. The blank's layer has as many cations as this one. What HSE06 adds to the blank is taken from a blank with eight. No cell was tested for whether bonds still join the silica to the hafnia.", "check_against_measurements": "At this dose the method failed its check. With La, Al and Y, mean shifts from the blank were 0.165 V off, where predicting no shift gives 0.166, though the three came out in the measured order. From the stack with no layer, which wasn't the check's zero, they were 0.05 V off. The measured values were interpolated or scaled from other doses, and the other elements and quantities are unchecked at this one. No measured shift was compared for Ba.", "limits": "There is no silicon channel, gate metal or fixed charge, and the layer was put at the interface by hand. The potentials have no explicit long-range electrostatics. PET-MAD's energies favour large dipoles more than r²SCAN's do, so it probably exaggerates differences between layers. The slab's free faces can set its gap. The melt's height is fixed by an assumed volume for each oxide, which the added thickness mostly repeats.", "note": "This is one small glass. Its step scatters from glass to glass by 0.6 to 1.2 V, depending on the layer, so only the mean of many is a prediction. A state's shares are as the DFT code divides it among the atoms, and another division would give other shares.", "zero_of_the_shifts": "The blank only adds HfO₂ to HfO₂, which should shift nothing, yet its vacuum step lies 0.21 ± 0.05 V from that of the stack with no layer, for an unknown cause. So the zero of these shifts is unsure by about that much, and those from the blank were mostly more negative than the measured ones.", "threshold_shift_of_all_cells_V": {"mean": -0.871, "standard_error": 0.087, "cells": 127, "mean_from_the_stack_with_no_layer": -0.658}, "r2SCAN": {"vacuum_step_hafnia_less_silica_eV": -0.994, "slab_gap_eV": 4.212, "highest_filled_state_shares": {"O": 0.94, "Si": 0.03, "Hf": 0.02, "Ba": 0.01}, "lowest_empty_state_shares": {"O": 0.39, "Si": 0.0, "Hf": 0.61, "Ba": 0.0}, "threshold_shift_V": -1.481, "largest_force_left_eV_per_angstrom": 0.452, "dopants": {"Ba": {"effective_coordination_number": 5.44, "oxygen_bond_angstrom": 2.707, "share_of_its_oxygens_on_Si": 0.44, "share_of_its_oxygens_on_Hf": 0.72}}, "Si_O_Si_bridges": 44, "oxygens_on_one_Si": 8, "O_O_bonds": 0}, "structure_from_the_learned_potentials": {"cell_angstrom": [10.5, 10.5, 28.0], "elements": "O O O O O O Si Si Si O O O Si O Si Si Si Si O O O O O Si O O O Si O O Si O O O Si O O O Si O O Si O O O O O Si Si O Si O O O O O Si O O Si O Si O Si Si Si O O Si O O O O Hf Hf O Hf Hf O O Hf O O O Hf O O O O O O O Hf O Hf O O O O O Hf Hf O O O Hf Hf Hf O Hf O Hf O O O Hf O Hf O O O O O Hf O O O O O Hf O O Hf O Hf O O O Hf O O Hf Hf O O Ba O O Ba Ba Ba O", "tags": "11001100000011010001100001110101101101101100000100001011100001010101011112222112122221212122212121222122211211112112121221211112221211111111221211111111", "positions_angstrom": [[0.115, 5.699, 12.386], [4.561, 6.211, 12.803], [2.245, 6.961, 5.947], [9.739, 0.756, 5.16], [1.092, 1.165, 11.15], [7.444, 10.301, 9.736], [4.377, 3.445, 6.728], [8.325, 4.834, 6.508], [2.793, 5.748, 6.875], [3.972, 4.904, 6.096], [1.731, 2.239, 8.798], [9.006, 8.667, 5.488], [7.643, 7.789, 15.628], [5.852, 8.592, 11.987], [6.05, 4.673, 8.736], [8.423, 0.878, 10.465], [5.438, 9.182, 6.564], [8.047, 7.608, 6.285], [8.058, 1.578, 6.931], [3.695, 4.89, 10.768], [3.636, 8.931, 12.616], [2.16, 9.079, 7.697], [0.265, 2.458, 6.737], [9.608, 6.411, 8.519], [4.755, 3.789, 8.288], [7.02, 3.855, 9.708], [3.791, 7.464, 10.581], [0.416, 10.162, 11.316], [3.973, 8.956, 5.889], [8.542, 4.263, 11.782], [6.451, 1.424, 6.809], [7.489, 1.906, 11.314], [3.734, 3.62, 13.384], [10.213, 9.863, 7.367], [9.941, 4.904, 11.211], [0.375, 3.716, 10.577], [1.187, 9.284, 5.29], [5.587, 6.051, 9.396], [4.407, 4.607, 12.283], [9.506, 5.06, 7.621], [9.448, 6.004, 10.067], [4.482, 7.634, 12.038], [5.422, 9.258, 8.208], [1.712, 4.614, 7.347], [3.032, 2.526, 6.614], [6.487, 8.022, 6.158], [5.645, 2.652, 6.096], [3.98, 6.152, 9.676], [9.346, 2.083, 6.071], [3.34, 6.514, 8.188], [2.411, 8.58, 6.162], [6.914, 4.845, 7.355], [9.278, 10.459, 11.495], [8.411, 7.38, 7.894], [0.575, 9.451, 9.844], [9.565, 1.675, 9.585], [0.584, 2.208, 9.995], [0.404, 7.352, 8.291], [8.251, 6.157, 5.572], [1.647, 2.975, 7.369], [6.047, 0.08, 6.005], [4.847, 9.991, 12.073], [5.942, 1.275, 8.342], [7.215, 3.507, 11.262], [10.173, 9.781, 5.746], [5.885, 10.425, 9.234], [8.738, 3.546, 5.587], [4.895, 10.498, 10.517], [0.667, 8.96, 8.311], [5.921, 4.012, 12.07], [0.7, 9.225, 12.541], [4.784, 0.738, 13.032], [9.215, 7.094, 18.433], [2.125, 4.593, 21.308], [9.122, 4.586, 21.314], [0.373, 0.451, 21.016], [0.378, 7.176, 22.409], [7.596, 8.249, 18.762], [3.866, 9.764, 17.218], [7.376, 5.702, 21.029], [7.19, 3.057, 18.724], [7.376, 0.452, 21.023], [5.627, 6.032, 22.84], [0.357, 3.173, 20.825], [3.874, 1.923, 22.409], [3.898, 7.022, 17.137], [2.123, 0.783, 22.826], [3.919, 1.846, 16.959], [5.622, 3.221, 22.793], [2.129, 9.664, 19.151], [2.133, 8.476, 22.772], [3.892, 8.425, 20.82], [0.369, 1.924, 22.408], [1.744, 6.121, 15.485], [3.883, 7.178, 22.408], [1.89, 7.18, 18.633], [9.129, 8.473, 22.786], [7.48, 1.421, 17.656], [2.129, 6.036, 22.832], [2.117, 3.223, 22.775], [5.628, 9.838, 21.304], [0.302, 8.46, 18.641], [9.125, 0.778, 22.834], [3.878, 0.452, 21.014], [5.633, 8.474, 22.784], [5.535, 5.76, 17.332], [4.182, 1.693, 14.712], [5.628, 4.587, 21.316], [9.262, 3.712, 15.355], [3.856, 3.085, 18.674], [2.19, 4.379, 19.16], [5.572, 0.532, 17.49], [5.62, 0.778, 22.831], [5.797, 0.928, 15.504], [8.933, 6.758, 15.699], [7.372, 1.924, 22.416], [3.905, 4.463, 17.099], [9.124, 9.837, 21.306], [5.449, 1.864, 19.005], [9.131, 6.031, 22.838], [3.882, 3.174, 20.827], [5.879, 7.089, 18.752], [3.88, 5.7, 21.024], [2.093, 0.521, 17.325], [6.383, 6.763, 15.819], [5.558, 4.394, 19.166], [2.524, 0.76, 15.148], [9.116, 3.221, 22.791], [7.37, 3.171, 20.83], [2.126, 9.842, 21.3], [0.729, 9.453, 16.928], [0.374, 5.699, 21.023], [3.877, 8.369, 18.644], [0.506, 4.584, 17.282], [0.55, 3.087, 18.657], [9.107, 3.828, 18.987], [0.392, 1.711, 17.217], [9.129, 9.606, 19.22], [2.268, 5.72, 17.301], [5.686, 9.603, 19.093], [0.372, 8.424, 20.823], [7.38, 7.178, 22.415], [9.077, 5.024, 16.694], [7.382, 8.422, 20.825], [7.176, 4.441, 17.203], [8.775, 7.832, 12.348], [2.234, 1.845, 18.915], [7.851, 8.729, 14.357], [8.875, 0.701, 15.756], [1.935, 8.517, 14.681], [1.007, 4.104, 14.199], [7.486, 8.913, 16.871]]}, "structure_after_r2SCAN": {"cell_angstrom": [10.5, 10.5, 28.0], "elements": "O O O O O O Si Si Si O O O Si O Si Si Si Si O O O O O Si O O O Si O O Si O O O Si O O O Si O O Si O O O O O Si Si O Si O O O O O Si O O Si O Si O Si Si Si O O Si O O O O Hf Hf O Hf Hf O O Hf O O O Hf O O O O O O O Hf O Hf O O O O O Hf Hf O O O Hf Hf Hf O Hf O Hf O O O Hf O Hf O O O O O Hf O O O O O Hf O O Hf O Hf O O O Hf O O Hf Hf O O Ba O O Ba Ba Ba O", "tags": "11001100000011010001100001110101101101101100000100001011100001010101011112222112122221212122212121222122211211112112121221211112221211111111221211111111", "positions_angstrom": [[0.207, 5.762, 12.303], [4.908, 6.508, 12.641], [2.245, 6.961, 5.947], [9.739, 0.756, 5.16], [1.092, 1.212, 11.139], [7.458, 10.321, 9.702], [4.377, 3.445, 6.728], [8.325, 4.834, 6.508], [2.793, 5.748, 6.875], [3.972, 4.904, 6.096], [1.731, 2.239, 8.798], [9.006, 8.667, 5.488], [7.479, 9.44, 15.3], [5.98, 8.95, 12.03], [6.05, 4.673, 8.736], [8.436, 0.865, 10.468], [5.438, 9.182, 6.564], [8.047, 7.608, 6.285], [8.058, 1.578, 6.931], [3.777, 5.144, 10.723], [3.714, 9.168, 12.492], [2.16, 9.079, 7.697], [0.265, 2.458, 6.737], [9.608, 6.411, 8.519], [4.755, 3.789, 8.288], [7.031, 3.862, 9.7], [4.037, 7.719, 10.459], [0.439, 10.199, 11.277], [3.973, 8.956, 5.889], [8.606, 4.243, 11.792], [6.451, 1.424, 6.809], [7.516, 1.916, 11.336], [3.771, 4.18, 13.308], [10.213, 9.863, 7.367], [9.978, 4.947, 11.188], [0.383, 3.766, 10.504], [1.187, 9.284, 5.29], [5.671, 6.111, 9.308], [4.583, 4.955, 12.153], [9.506, 5.06, 7.621], [9.42, 6.016, 10.059], [4.667, 7.947, 11.938], [5.422, 9.258, 8.208], [1.712, 4.614, 7.347], [3.032, 2.526, 6.614], [6.487, 8.022, 6.158], [5.645, 2.652, 6.096], [4.093, 6.356, 9.619], [9.346, 2.083, 6.071], [3.34, 6.514, 8.188], [2.411, 8.58, 6.162], [6.914, 4.845, 7.355], [9.312, 10.43, 11.442], [8.411, 7.38, 7.894], [0.631, 9.473, 9.826], [9.555, 1.701, 9.581], [0.574, 2.244, 9.985], [0.404, 7.352, 8.291], [8.251, 6.157, 5.572], [1.647, 2.975, 7.369], [6.047, 0.08, 6.005], [4.913, 10.294, 12.099], [5.942, 1.275, 8.342], [7.274, 3.52, 11.244], [10.173, 9.781, 5.746], [5.898, 10.443, 9.235], [8.738, 3.546, 5.587], [4.935, 10.716, 10.518], [0.667, 8.96, 8.311], [5.97, 4.083, 12.036], [0.812, 9.349, 12.54], [4.625, 1.019, 13.078], [9.213, 8.582, 18.127], [2.147, 6.143, 20.951], [9.144, 6.137, 20.957], [0.395, 2.002, 20.659], [0.4, 8.726, 22.052], [7.591, 9.762, 18.442], [3.926, 11.224, 16.835], [7.398, 7.252, 20.672], [7.223, 4.619, 18.358], [7.398, 2.003, 20.666], [5.65, 7.583, 22.483], [0.38, 4.723, 20.468], [3.896, 3.474, 22.052], [3.87, 8.51, 16.802], [2.145, 2.334, 22.469], [3.992, 3.229, 16.567], [5.644, 4.771, 22.436], [2.162, 11.182, 18.792], [2.155, 10.026, 22.415], [3.914, 9.976, 20.464], [0.391, 3.475, 22.051], [1.669, 7.49, 15.242], [3.905, 8.728, 22.052], [1.896, 8.694, 18.317], [9.151, 10.024, 22.429], [7.551, 3.004, 17.272], [2.151, 7.587, 22.475], [2.139, 4.773, 22.418], [5.65, 11.388, 20.948], [0.306, 9.959, 18.322], [9.147, 2.328, 22.477], [3.9, 2.003, 20.657], [5.655, 10.025, 22.427], [5.524, 7.257, 16.966], [4.21, 2.54, 14.416], [5.65, 6.138, 20.96], [9.292, 5.805, 14.866], [3.892, 4.538, 18.305], [2.22, 5.868, 18.812], [5.692, 2.011, 17.185], [5.642, 2.328, 22.475], [5.987, 2.248, 15.185], [8.828, 8.486, 15.538], [7.394, 3.474, 22.059], [3.911, 5.93, 16.744], [9.146, 11.388, 20.95], [5.512, 3.387, 18.662], [9.153, 7.581, 22.481], [3.904, 4.724, 20.471], [5.885, 8.61, 18.367], [3.902, 7.25, 20.667], [2.058, 1.979, 16.994], [6.268, 8.349, 15.434], [5.561, 5.923, 18.79], [2.37, 2.045, 14.913], [9.138, 4.772, 22.435], [7.392, 4.721, 20.474], [2.148, 11.392, 20.944], [0.697, 10.938, 16.634], [0.397, 7.249, 20.666], [3.893, 9.882, 18.293], [0.496, 6.092, 17.026], [0.556, 4.583, 18.333], [9.123, 5.386, 18.657], [0.436, 3.294, 16.783], [9.13, 11.115, 18.857], [2.287, 7.189, 17.04], [5.71, 11.124, 18.777], [0.394, 9.974, 20.466], [7.403, 8.728, 22.058], [9.115, 6.749, 16.496], [7.404, 9.973, 20.469], [7.229, 6.047, 16.865], [9.106, 7.923, 12.973], [2.248, 3.351, 18.548], [7.789, 10.272, 14.002], [8.724, 2.009, 15.233], [2.25, 9.819, 14.546], [1.22, 5.04, 14.443], [7.314, 10.53, 16.581]]}, "run_times": ["melt and quench of 2 cells with the learned potential PET-MAD, 64 runs (152 atoms): 2,449 to 5,325 s each on 4 vCPUs (AMD EPYC, Intel Xeon).", "r²SCAN relaxation, 127 runs (152 atoms): 85 to 1,193 s each on 16 vCPUs (AMD EPYC, Intel Xeon).", "HSE06 single point, 4 runs (152 atoms): 328 to 542 s each on 16 vCPUs (AMD EPYC)."]}